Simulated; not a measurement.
{"formula": "Pb5AuCl12", "space_group": "C2/m", "property": "magnetic ground state among collinear orders", "method": {"name": "r²SCAN+rVV10", "program": "dft", "known_error": "On insulators without a U in our tests, it told rightly whether a magnet has a net moment or is an antiferromagnet in 124 of 135, missed measured ordered moments by 0.4 μB on average, and gave an order to 9 of 22 that really have none. Its competing phases and elements may have used any of our builds. Put on one zero, their energies agreed within 0.13 meV per atom in nine of ten, but about one magnetic run in fifty ended in another state."}, "notes": ["The moments are spins alone, and a site's is that within a sphere whose radius is about 0.4 of its atom's shortest bond.", "A label such as Cl4 counts that element's sites, in the structure's order.", "The values with spin–orbit coupling rest on a further run, with no atom moved and the spins started along c. All the others leave it out.", "Without a U, the gap in r²SCAN+rVV10 of a compound with moments on an open d shell can be several times too narrow."], "caution": "Some of these results are doubtful; see the notes after them.", "structure": {"cell": {"a": 7.684, "b": 12.871, "c": 11.23, "beta": 106.75}, "sites": [["Pb", "2a", 0, 0, 0], ["Pb", "4g", 0, 0.3349, 0], ["Pb", "4h", 0, 0.1582, 0.5], ["Au", "2d", 0, 0.5, 0.5], ["Cl", "4i", 0.1869, 0, 0.6465], ["Cl", "4i", 0.3816, 0, 0.1328], ["Cl", "8j", 0.1112, 0.171, 0.8634], ["Cl", "8j", 0.2042, 0.3635, 0.6137]], "relaxed_in": "r²SCAN+rVV10", "starting_structure": "a calculated one from the Alexandria database"}, "values": {"magnetic_order": "antiferromagnetic", "kind_of_order_is_decided_in_this_method": false, "net_moment_μB_per_formula_unit": 0.0, "site_moments_μB": {"Au": [0.45, -0.45], "Cl4": [0.11, -0.11]}, "with_spin_orbit": {"sizes_of_spin_moments_μB": {"Au": 0.44}}, "without_it_on_the_same_k_points": {"sizes_of_spin_moments_μB": {"Au": 0.45}}, "list_of_orders": [{"order": "the ground state's order (spins opposed in half of the Au–Au pairs at 7.50 Å and all at 11.23 Å)", "energy_meV_per_magnetic_atom": -0.8}, {"order": "spins opposed in half of the Au–Au pairs at 7.50 Å and none at 11.23 Å", "energy_meV_per_magnetic_atom": -0.7}, {"order": "spins opposed in none of the Au–Au pairs at 7.50 Å and all at 11.23 Å", "energy_meV_per_magnetic_atom": 0.0}, {"order": "spins opposed in all of the Au–Au pairs at 7.50 Å and all at 11.23 Å", "energy_meV_per_magnetic_atom": 0.0}, {"order": "parallel spins", "energy_meV_per_magnetic_atom": 0}]}, "ground_state": {"method": "r²SCAN+rVV10", "program": "dft", "energy_above_hull_meV_per_atom": 101}, "notes_on_the_results": {"notes": ["By their coarse meshes of k-points, the list's energies can be several meV off.", "The crystal's relaxation moved far from the starting structure.", "The magnetic order is undecided, since the lowest states are too close to rank with confidence. One of them has a net moment of 1.0 μB per formula unit, and the values are for another. Spins are opposed in half of the Au–Au pairs at 7.50 Å and in all at 7.68 Å. The spins form alternating (1 1 −1) layers, 6.2 Å apart. With its spins parallel, the net moment is 1.00 μB per formula unit, which counts the spin outside the spheres too. The spins lie 7.5 Å or more apart and hardly couple, so they would be paramagnetic at all but the lowest temperatures.", "This is the lowest state found from 11 collinear starts. The list's distances and energies, per Au, are from rougher runs with fewer k-points, on the structure relaxed from parallel spins. With the full k-points, and relaxed only where that promised a gain, this state lies 0.7 meV per Au below parallel spins. Relaxing this order promised next to no gain, so its structure is the one to which the parallel start relaxed. The gap depends on the order: in r²SCAN+rVV10 and on the same k-points, another state, with a net moment of 1.0 μB per formula unit, has a gap that is 0.09 eV narrower. The list leaves out further states, from 0.0 up.", "The ground state's band edges weren't searched for again with spin–orbit coupling, so its gap with that may be too wide."]}}